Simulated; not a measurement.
{"formula": "Rb2KTlCl6", "space_group": "P2_1/c", "property": "band gap", "method": {"name": "HSE06, without phonons or spin–orbit coupling, but for the values that name the coupling", "program": "dft", "known_error": "In our tests on 150 semiconductors to which it gave 1 to 4 eV, HSE06 missed the measured gap by 0.3 eV on average, and was up to about 1 eV too narrow in ionic ones."}, "notes": ["The change that spin–orbit coupling makes to the gap is from HSE06 made self-consistent with it.", "Coordinates of k are in the reciprocal axes of the conventional cell."], "values": {"band_gap_eV": 3.89, "gap_type": "indirect", "valence_top_at": "zone-boundary point k = (0.5, 0, 0)", "conduction_bottom_at": "Γ", "least_direct_gap_eV": 3.99, "least_direct_gap_at": "Γ", "band_gap_with_spin_orbit_eV": 3.88, "least_direct_gap_with_spin_orbit_eV": 3.99}, "structure": {"cell": {"a": 7.334, "b": 7.919, "c": 12.982, "beta": 124.19}, "sites": [["Rb", "4e", 0.2235, 0.0797, 0.7525], ["K", "2a", 0, 0, 0], ["Tl", "2d", 0.5, 0, 0.5], ["Cl", "4e", 0.1599, 0.1731, 0.4535], ["Cl", "4e", 0.2809, 0.717, 0.449], ["Cl", "4e", 0.3676, 0.0252, 0.2692]], "relaxed_in": "r²SCAN+rVV10", "starting_structure": "a calculated one from the Alexandria database"}, "ground_state": {"method": "r²SCAN+rVV10", "program": "dft", "energy_above_hull_meV_per_atom": 15, "band_gap_eV": 3.06, "band_gap_with_spin_orbit_eV": 3.06, "magnetic_order": "none"}, "run_times": {"this_property": ["HSE06 single point with band energies, 2 runs (20 atoms, 8 k-points): 25 s (bands at 5 k-points) and 30 s (bands at 2 k-points) on 16 vCPUs (Intel Xeon).", "HSE06+SOC single point with band energies (20 atoms, 8 k-points, bands at 2 k-points): 2.2 min on 32 vCPUs (Intel Xeon).", "Together these used 84 vCPU-minutes."]}}